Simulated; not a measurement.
{"property": "charge levels of a point defect", "host": "zircon, ZrSiO₄", "formula": "ZrSiO4", "space_group": "I4_1/amd", "defect": "a vacancy of Si", "symbol": "v_Si", "method": "The defects' values and the gaps are calculated by DFT, and not measured. The main ones are the hybrid HSE06's, with PBE0's and r²SCAN's beside them where those were obtained. The program is the DFT code (and for some runs version 0.2.0), a plane-wave PAW code, at 420 eV, with one mean-value k-point in each supercell. In every functional the cell is held at r²SCAN's lattice, and the host's sites and the distances between them are r²SCAN's. At each charge r²SCAN relaxed many starts in the small cell (sites, bonds made or broken, spins and random moves), and the best of those in the main cell. HSE06 then relaxed the best few at the charges that might be stable, with further starts where a carrier might settle on one atom. PBE0, whose gap is wider, relaxed HSE06's lowest states again. Charged cells have Kumagai and Oba's correction (Phys. Rev. B 89, 195205), by our own code, with the static permittivity. Band edges are the perfect crystal's in the same functional, a hybrid's from a coarse mesh plus r²SCAN's change to a fine one, and they aren't shifted to the measured gap. As a check of the size, r²SCAN's lowest structures were relaxed again in the large cell. There is no spin–orbit coupling, dispersion term or vibrational energy. Each run's spin is collinear and fixed. Open shells with no net spin were tried only on dangling bonds in a covalent crystal, or where some moments had turned over by themselves. Holes on separate anions were mostly tried only with parallel spins, so their net spin is undecided.", "known_error": "Against 60 measured levels of pairs, most of them in Si and none a deep one in an oxide, this method's HSE06 missed by 0.09 eV on average and by at most 0.42, so close levels or spins may be in the wrong order, and 14 of the 60 came out metastable or at or beyond a band's edge. Against 18 measured binding energies HSE06 missed by 0.21 eV on average and by at most 0.74, nearly always binding too strongly. Other functionals' values weren't checked against measurements. Levels in wide-gap oxides and nitrides are probably less sure, since they move with the share of exact exchange. The large cell moved about 95% of r²SCAN's levels and bindings by 0.09 eV or less, though it tends to move a layered host's further. Searching 61 defects again, with three times the random moves, found a lower state in HSE06 for 5 of them, by 0.2 to 0.5 eV, and at 7 of 183 stable charges.", "definitions": "Each charge has the lowest sites, shape and spin that were found for it, so a level may join states on unlike sites. Levels are thermodynamic. Stable charges, structures and unlabelled values are HSE06's. A level at or just beyond an edge is of a localised state, and may lie inside the real gap, above all where HSE06's is too narrow. Another functional's values are for the same charges, from its own valence band, and may lie outside its own gap. They're left out where no such state was obtained in it, or its lowest isn't counted. A state isn't counted if a carrier has over 30% of its weight spread on the far half of the atoms, so shallow, hydrogen-like levels are missing, and such a donor or acceptor shows as charged across the gap. Nor is one in which the host breaks down at an extreme charge, by joining its anions with more holes than the parts bring or by further atoms leaving their sites, though most that have a milder charge's shape do count, as do most pairs with v_O at +2. Such states weren't searched in full. A state's energy is its cell's less the perfect cell's, with its electrons exchanged at the valence band's top and no reservoir for its atoms. Its nearest atoms are in Å from its middle. An atom's moment is the spin in its share of the cell, which can be a neighbour's dangling bond's. A small v is a vacancy.", "notes_with_values_in_HSE06_unless_they_name_another_method": ["Some of these results are doubtful; see the notes after them."], "band_gap_eV": {"HSE06": 6.45, "PBE0": 7.23, "r2SCAN": 5.24}, "stable_charges_in_HSE06": [0, -1, -4], "charge_transition_levels": [{"transition": "(0/-1)", "above_valence_band_eV": {"HSE06": 2.27, "PBE0": 2.66, "r2SCAN": 1.46, "r2SCAN_in_the_large_cell": 1.46}, "below_conduction_band_in_HSE06_eV": 4.18}, {"transition": "(-1/-4)", "above_valence_band_eV": {"HSE06": 2.93, "PBE0": 3.32, "r2SCAN": 2.06, "r2SCAN_in_the_large_cell": 2.06}, "below_conduction_band_in_HSE06_eV": 3.52}], "levels_of_metastable_charges_between": [{"transition": "(-1/-2)", "above_valence_band_eV": {"HSE06": 3.27, "PBE0": 3.66, "r2SCAN": 2.39, "r2SCAN_in_the_large_cell": 2.41}, "below_conduction_band_in_HSE06_eV": 3.19}, {"transition": "(-2/-3)", "above_valence_band_eV": {"HSE06": 2.75, "PBE0": 3.13, "r2SCAN": 1.81, "r2SCAN_in_the_large_cell": 1.8}, "below_conduction_band_in_HSE06_eV": 3.71}, {"transition": "(-3/-4)", "above_valence_band_eV": {"HSE06": 2.77, "PBE0": 3.17, "r2SCAN": 1.98, "r2SCAN_in_the_large_cell": 1.98}, "below_conduction_band_in_HSE06_eV": 3.68}], "states": [{"method": "HSE06", "charge": 1, "stable_for_fermi_levels_eV": null, "net_spin_μB": 5, "structure": "A 4-fold site of Si is empty. Its largest moments, in μB, are 1.40 on O, 1.39 on O, 1.00 on O and 0.86 on O.", "energy_eV": {"HSE06": 651.058}, "of_which_Kumagai_Oba_correction_eV": 0.01}, {"method": "HSE06", "charge": 0, "stable_for_fermi_levels_eV": [0.0, 2.27], "net_spin_μB": 2, "structure": "One O lies between the sites, with 1 O at 1.18 Å. A 4-fold site of Si is empty, 1.03 Å from the O. A 3-fold site of O is empty, 1.20 Å from the O. The two empty sites are 1.62 Å apart. Its largest moments, in μB, are 1.05 on O and 0.83 on O.", "energy_eV": {"HSE06": 649.784}, "of_which_Kumagai_Oba_correction_eV": 0, "nearest_atoms": ["O 0.12 -0.44 -0.25", "O -0.51 -0.94 -1.12", "O -1.91 0.24 0.93", "O -0.68 1.49 -1.75", "O 1.40 0.21 2.80", "Zr 2.82 0.22 1.08", "Zr -0.88 0.22 2.61", "O 2.65 -0.99 -0.80", "O 0.55 -3.15 -0.01", "O 2.58 1.40 -0.78", "O -0.61 -1.88 2.14", "O -0.62 2.30 2.17"], "next_state_found": {"method": "HSE06", "higher_by_eV": {"HSE06": 0.42}, "net_spin_μB": 0, "structure": "One O lies between the sites, with 2 O at 1.41 to 1.43 Å. A 4-fold site of Si is empty, 1.50 Å from the O. A 3-fold site of O is empty, 2.48 Å from the O. The two empty sites are 1.62 Å apart."}}, {"method": "HSE06", "charge": -1, "stable_for_fermi_levels_eV": [2.27, 2.93], "net_spin_μB": 1, "structure": "One O lies between the sites, with 1 O at 1.30 Å. A 4-fold site of Si is empty, 1.13 Å from the O. A 3-fold site of O is empty, 1.39 Å from the O. The two empty sites are 1.62 Å apart. Its largest moments, in μB, are 0.66 on O and 0.28 on O.", "energy_eV": {"HSE06": 652.057}, "of_which_Kumagai_Oba_correction_eV": 0.217, "nearest_atoms": ["O 0.56 0.10 0.31", "O 0.98 -0.43 1.42", "O -1.58 -0.68 1.66", "O -0.29 -1.92 -0.95", "Zr -0.27 2.80 -1.09", "O -0.27 1.41 -2.83", "Zr -0.27 -0.87 -2.61", "O 3.15 0.57 -0.03", "O 0.94 2.70 0.78", "O -1.47 2.62 0.75", "O -2.36 -0.61 -2.19", "O 1.82 -0.60 -2.20", "Zr -0.42 -0.65 3.27", "Si 3.02 -0.64 -1.11"], "next_state_found": {"method": "HSE06", "higher_by_eV": {"HSE06": 0.21}, "net_spin_μB": 1, "structure": "A 4-fold site of Si is empty. Of the host's other atoms, these have drawn together: O–O from 2.44 to 1.29 Å. Its largest moments, in μB, are 0.50 on O and 0.50 on O."}}, {"method": "HSE06", "charge": -2, "stable_for_fermi_levels_eV": null, "net_spin_μB": 0, "structure": "One O lies 0.74 Å from a 3-fold site of O, with 1 O at 1.42 Å and 2 Zr at 2.11 to 2.13 Å. A 4-fold site of Si is empty, 1.86 Å from the O. A 3-fold site of O is empty, 3.21 Å from the O. The two empty sites are 1.62 Å apart.", "energy_eV": {"HSE06": 655.323}, "of_which_Kumagai_Oba_correction_eV": 0.66}, {"method": "HSE06", "charge": -3, "stable_for_fermi_levels_eV": null, "net_spin_μB": 1, "structure": "A 4-fold site of Si is empty. Its largest moments, in μB, are 0.87 on O.", "energy_eV": {"HSE06": 658.07}, "of_which_Kumagai_Oba_correction_eV": 1.403}, {"method": "HSE06", "charge": -4, "stable_for_fermi_levels_eV": [2.93, 6.45], "net_spin_μB": 0, "structure": "A 4-fold site of Si is empty.", "energy_eV": {"HSE06": 660.84}, "of_which_Kumagai_Oba_correction_eV": 2.336, "nearest_atoms": ["O 0.00 1.32 1.18", "O 1.32 0.00 -1.18", "O -1.32 0.00 -1.18", "O 0.00 -1.32 1.18", "Zr 0.00 0.00 2.67", "Zr 0.00 0.00 -2.67"], "next_state_found": {"method": "HSE06", "higher_by_eV": {"HSE06": 0.06}, "net_spin_μB": 0, "structure": "One Si lies between the sites, with 6 O at 1.80 Å. A 4-fold site of Si is empty, 1.82 Å from the Si. A 4-fold site of Si is empty, 1.82 Å from the Si. The two empty sites are 3.63 Å apart."}}], "search": {"charges_tried": [-6, -5, -4, -3, -2, -1, 0, 1, 2], "r2SCAN_relaxations_in_the_small_cell": 602, "r2SCAN_relaxations_in_the_main_cell": 65, "HSE06_relaxations": 39}, "host_crystal": {"lattice": "relaxed in r²SCAN", "primitive_cell_Å": ["3.3118 3.3118 2.9941", "-3.3118 -3.3118 2.9941", "3.3118 -3.3118 -2.9941"], "atoms_Å": ["Zr 0.0000 -1.6559 0.7485", "Zr 3.3118 -1.6559 2.2456", "Si 3.3118 -1.6559 -0.7485", "Si 0.0000 -1.6559 3.7426", "O 3.3118 -2.8747 -1.8211", "O 0.0000 -0.4371 4.8152", "O 1.2188 -1.6559 2.6700", "O 2.0930 -1.6559 0.3241", "O 0.0000 -3.7489 1.1729", "O 3.3118 0.4371 1.8211", "O -1.2188 -1.6559 2.6700", "O 4.5306 -1.6559 0.3241"], "static_permittivity_in_r2SCAN_xx_yy_zz": [12.6, 12.6, 11.9], "supercells": {"small": {"atoms": 96, "nearest_image_Å": 11.1}, "main": {"atoms": 180, "nearest_image_Å": 13.8, "matrix": [[-3, -2, -2], [2, 0, -1], [0, -1, 2]], "k_point": [0.23, -0.23, -0.25]}, "large": {"atoms": 360, "nearest_image_Å": 16}}}, "notes_on_the_results": {"notes_with_values_in_HSE06_unless_they_name_another_method": ["v_Si(0) is metastable: in r²SCAN the same atoms are 0.11 eV lower as another defect, which isn't counted and wasn't itself searched. There: One O lies 0.87 Å from a 4-fold site of Si, with 2 O at 1.39 to 1.50 Å and 1 Zr at 2.87 Å. A 3-fold site of O is empty, 1.58 Å from the O.", "v_Si(0) has more of the host's atoms off their sites than at -4, so its further carriers may be held by the rearranged host as much as by the defect.", "v_Si(-1) has more of the host's atoms off their sites than at -4, so its further carriers may be held by the rearranged host as much as by the defect.", "In r²SCAN, at some Fermi levels, the atoms of v_Si are lower as another defect of charge +2, which isn't counted. There: One O lies 0.62 Å from a 4-fold site of Si, with 2 O at 1.34 Å and 1 Zr at 2.79 Å. A 3-fold site of O is empty, 1.65 Å from the O. Its largest moments, in μB, are 0.92 on O, 0.41 on O, 0.25 on O and 0.24 on O.", "v_Si(+1) has a state in which atoms of the host have joined or left their sites to take the further holes, which isn't counted. It would lie under the less positive charges for a Fermi level below 2.18 eV.", "v_Si(+2) has a state in which atoms of the host have joined or left their sites to take the further holes, which isn't counted. It would lie under the less positive charges for a Fermi level below 2.14 eV.", "In HSE06 the host traps an electron by itself, 0.09 eV from the band's edge, so a further one that a defect holds no more than 0.05 eV deeper isn't counted."]}, "run_times": ["search of many r²SCAN relaxations, four at a time, in the small cell, 9 runs (95 atoms): 832 to 4,874 s each on 16 vCPUs (AMD EPYC).", "r²SCAN relaxation, in the main cell, 66 runs: 53 to 1,477 s each on 8 vCPUs (AMD EPYC).", "HSE06 band edges, in the primitive cell (12 atoms): 13 s on 32 vCPUs (AMD EPYC).", "r²SCAN band edges, in the primitive cell, 2 runs (12 atoms): 6 to 14 s each on 32 vCPUs (AMD EPYC).", "HSE06 relaxation, in the main cell, 40 runs: 6 to 32 s each on one H100.", "r²SCAN relaxation, in the large cell, 6 runs: 5 to 12 s each on one H100.", "PBE0 relaxation, in the main cell, 6 runs: 6 to 11 s each on one H100.", "PBE0 band edges, in the primitive cell (12 atoms): 22 s on 32 vCPUs (AMD EPYC)."]}